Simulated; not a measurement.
{"property": "capture of carriers at a defect's level", "host": "rock-salt MgO", "formula": "MgO", "space_group": "Fm-3m", "defect": "Re on a site of Mg", "symbol": "Re_Mg", "level": "(+4/+3)", "series": ["Capture at the levels of Re_Mg in rock-salt MgO", "Capture at the (+4/+3) level of Re_Mg in rock-salt MgO, alone and with a neighbouring defect", "Capture at the (+4/+3) level of defects on a site of Mg in rock-salt MgO", "Capture at the (+4/+3) level of Re on a cation's site, in several hosts"], "method": "Every value is calculated by DFT, and not measured, in our plane-wave PAW DFT code. Each is under its method's name: the screened hybrid HSE06; DD-r²SCAN, which is r²SCAN with a share of 1/ε∞ = 0.333 of unscreened exact exchange; the middle-range hybrid HISS; or plain r²SCAN, whose gap is too narrow. The cell has 160 sites, on r²SCAN's lattice, with one mean-value k-point and smooth cutoffs centred on 510 eV (HSE06 and HISS) and 540 eV (DD-r²SCAN and r²SCAN). Each charge's start came from a search of many sites, shapes and spins in r²SCAN and HSE06. HSE06 relaxed those starts. To find two states that a downhill path joins, one charge's structure is then given the other charge and relaxed. Each method relaxed both states at those spins, and followed each along the line through the minima, with closed shells kept unpolarised. Lower electronic states were searched for at both minima's structures, and not at the other points. The points take a looser SCF tolerance than the default, which moved a test's energy by under 0.2 meV. Where the carrier leaves its orbital on the defect, the difference of the two curves is extended as a straight line. Levels have Kumagai and Oba's correction (Phys. Rev. B 89, 195205), and count from that method's own band edges. The ions beyond the cell are added, as a second vibration that a point charge displaces, to the relaxation energies, Huang–Rhys factors, light, barriers and cross-sections. Cross-sections follow Alkauskas, Yan and Van de Walle (Phys. Rev. B 90, 075202), on each method's anharmonic curves. All take HSE06's electron–phonon coupling with the bands within 26 meV of the edge, uncorrected for the cell's charge, and a point charge's Sommerfeld factor at HSE06's harmonic mean mass. That analysis is by our own code. There is no spin–orbit coupling, dispersion term, vibrational entropy or narrowing of the gap by vibrations.", "lab_check": {"result": "This kind missed most of the marks that were set before it was compared with measurements. Only its levels passed. The figures are HSE06's, mostly for Si, Ge and GaN, and no gate oxide or silicon nitride was checked.", "levels": "Passed in HSE06 and DD-r²SCAN, and missed in the other two. 55 of 57 were found, and missed by 0.13 eV on average (10% of the gap), and by up to 0.67. DD-r²SCAN's missed by 0.13, HISS's by 0.18 and r²SCAN's by 0.28. Differences within a host missed by 0.14 eV, which is 90% of their mean size, though those over 0.2 eV had the right sign in 93% of pairs. The only three in oxides (Ga₂O₃ and ZnO) were all about 0.4 eV too shallow (34 to 71% of their depth). HSE06's gaps of GaN and AlN are 8% too narrow, and the other hybrids' 5 to 16% too wide. Oxides' gaps may be further off.", "relaxation_energies": "Missed. 20 were too large by 0.17 eV on average (53% of the measured mean), as an offset and not a factor, and the other hybrids' were larger still. In GaN about 0.07 eV of that comes from how the measured ones are defined. Changes within a host were good to 28%, and those over 0.1 eV had the right sign in 96% of pairs. Ten phonon energies were 37% too low, largely as they leave out the ions beyond the cell.", "light": "Missed. All 16 energies were too low, by 0.45 eV on average (17%; DD-r²SCAN's missed by 12% and HISS's by 11%) and by up to 1.3 in ZnO, though changes over 0.2 eV within a host all had the right sign. Ten widths in GaN were within 11% on average, but their order was unreliable.", "cross_sections": "Missed badly. 30 of 44 got a value. The 16 that release under three times their relaxation energy were off by a median factor of 10, and by up to 10⁵. The other 14 were off by a median factor of about 6,000, and by up to 10¹⁰ or more, nearly all too low, as were all 7 at attractive centres.", "barriers": "Missed. The cross-sections' own had a value for only 11, which missed by 0.02 eV on average, or as much as their size. Of the 16 classical barriers on the curves, 8 were under 0.1 eV, and the rest were 0.12 to 2.3 eV. So a high barrier or a small cross-section here doesn't show that the real capture is slow."}, "known_error": "A random sample, of 69 levels of 25 defects, was repeated in HSE06 in a cell about twice as large, at one k-point. In gaps over 2 eV the levels moved by 0.3% of the gap on average, the relaxation energies by 1.5% of their mean and the barriers by 5% of theirs. In narrower gaps those were 1.3%, 7% and 27%, the last mostly in a few cases. Cross-sections typically moved under twofold, but at worst by over 10⁵ (in Ge). By the later, fuller set of those repeats, about one in nine distances between the minima, and one in seven Huang–Rhys factors, moved by 10% or more. Searching 26 crossings in all coordinates changed their barriers by about 20% of their mean, and lowered 5 by over 0.1 eV. In a small cell, VASP's HSE06 repeated 172 sums of the two relaxation energies to 0.3% of their mean in the wider gaps, and to 0.5% in the narrower. In one more it ended in another electronic state, and was 55% higher. A barrier that rests on an extended curve is rough. Searching 47 defects again, with three times the random moves, found a state that was over 0.1 eV lower at 5 of their 154 stable charges (3%), all in oxides.", "definitions": "Q is the mass-weighted distance along the straight line from the higher charge's minimum (x = 0) to the lower's (x = 1). A charge's relaxation energy is its energy at the other's structure above its own minimum. Its phonon energy is from the cell's curvature along Q about that minimum, and its Huang–Rhys factor counts the phonons in its relaxation. A barrier on the curves is the least classical energy at which the two states meet, with the carrier at its band's edge. Tunnelling or a crossing off the line can make a real activation energy far lower, and a repulsive centre's field adds to it. Marcus's is (released − λ)²/4λ, for the mean relaxation energy λ, where the two are within twofold. A capture is inverted if it releases more than the final charge's relaxation energy. Light's energies are vertical ones, between the level and that band's edge. They're given where they lie in the gap and both charges keep the carrier on the defect, and don't show that it glows. A width is at half height, for a Gaussian. It takes one vibration along the line for all those in the cell, and so is narrower than they would give wherever soft and stiff ones both take part. A cross-section is for direct capture by many phonons alone, into one final structure, and is the coefficient over √(3kT/m), with the density-of-states mass. It leaves out capture through excited or hydrogen-like states, other vibrations, Auger capture and light, so a real one can be far larger. The carrier is taken to be in its band, though many oxides trap holes by themselves. A host's atom between the sites, with an empty site beside it, has sometimes just swung aside by about 1 Å, with its bonds whole. A small v is a vacancy.", "notes_with_values_in_HSE06_unless_they_name_another_method": ["Some of these results are doubtful; see the notes after them."], "band_gap_eV": {"HSE06": 6.54, "DD-r²SCAN": 8.62, "HISS": 7.81, "r²SCAN": 5.69}, "level_above_valence_band_eV": {"HSE06": 0.32, "DD-r²SCAN": 1.03, "HISS": 0.61, "r²SCAN": -0.27}, "distance_between_the_minima_u½Å": {"HSE06": 1.04, "DD-r²SCAN": 1.07, "HISS": 1.06, "r²SCAN": 0.99}, "longest_move_of_an_atom_Å": {"HSE06": 0.08, "DD-r²SCAN": 0.09, "HISS": 0.09, "r²SCAN": 0.08}, "part_of_each_relaxation_energy_from_ions_beyond_the_cell_eV": 0.42, "states": [{"charge": 4, "net_spin_μB": 1, "structure_in_HSE06": "One Re lies on a 6-fold site of Mg, with 6 O at 1.86 to 1.94 Å.", "relaxation_energy_eV": {"HSE06": 1.09, "DD-r²SCAN": 1.19, "HISS": 1.2, "r²SCAN": 0.95}, "phonon_energy_meV": {"HSE06": 76, "DD-r²SCAN": 78, "HISS": 79, "r²SCAN": 73}, "Huang_Rhys_factor": {"HSE06": 14.0, "DD-r²SCAN": 15.0, "HISS": 15.0, "r²SCAN": 12.0}}, {"charge": 3, "net_spin_μB": 2, "structure_in_HSE06": "One Re lies on a 6-fold site of Mg, with 6 O at 1.95 to 2.02 Å.", "relaxation_energy_eV": {"HSE06": 1.14, "DD-r²SCAN": 1.23, "HISS": 1.24, "r²SCAN": 1.04}, "phonon_energy_meV": {"HSE06": 73, "DD-r²SCAN": 75, "HISS": 76, "r²SCAN": 72}, "Huang_Rhys_factor": {"HSE06": 15.0, "DD-r²SCAN": 16.0, "HISS": 16.0, "r²SCAN": 13.0}}], "electron_capture": {"reaction": "Re_Mg(+4) + e⁻ → Re_Mg(+3)", "centre": "attractive", "energy_released_eV": {"HSE06": 6.22, "DD-r²SCAN": 7.59, "HISS": 7.2, "r²SCAN": 5.96}, "barrier_rests_on_an_extended_curve_in": "HSE06, DD-r²SCAN, HISS and r²SCAN", "barrier_on_the_curves_eV": {"HSE06": "over 2.5", "DD-r²SCAN": "over 2.5", "HISS": "over 2.5", "r²SCAN": "over 2.5"}, "Marcus's_barrier_eV": {"HSE06": "over 2.5", "DD-r²SCAN": "over 2.5", "HISS": "over 2.5", "r²SCAN": "over 2.5"}, "emitted_light_eV": {"HSE06": 5.08, "DD-r²SCAN": 6.36, "HISS": 5.96, "r²SCAN": 4.92}, "its_width_at_0_K_eV": {"DD-r²SCAN": 0.75, "HISS": 0.76}, "doubts_on_the_cross_section": "In HSE06 the capture releases over three times its relaxation energy, where one vibration gives far too little, and other routes usually take over. The coupling along the line is very weak, as it is where symmetry forbids it, so other vibrations, or a band just past the edge, may carry the capture. The coupling was taken at a minimum beyond the stretch over which the curves follow one orbital, so it may be another orbital's. The coupling is that of one of several orbitals of nearly the same energy, so the carrier's own may differ. An attractive centre often captures much faster through its hydrogen-like states.", "direct_multiphonon_cross_section_at_300_K_cm²": {"HSE06": "under 1e-24", "DD-r²SCAN": "under 1e-24", "HISS": "under 1e-24", "r²SCAN": "under 1e-24"}, "in_HSE06": {"coupling_eV_per_u½Å": 0.0, "coupling_taken_at": "Re_Mg(+4)", "Sommerfeld_factor_at_300_K": 40.0}}, "hole_capture": {"reaction": "Re_Mg(+3) + h⁺ → Re_Mg(+4)", "centre": "repulsive", "energy_released_eV": {"HSE06": 0.32, "DD-r²SCAN": 1.03, "HISS": 0.61, "r²SCAN": -0.27}, "barrier_rests_on_an_extended_curve_in": "DD-r²SCAN", "barrier_on_the_curves_eV": {"DD-r²SCAN": 0.01, "HISS": 0.08}, "Marcus's_barrier_eV": {"HSE06": 0.14, "DD-r²SCAN": 0.01, "HISS": 0.08, "r²SCAN": 0.4}, "absorbed_light_that_frees_the_carrier_eV": {"HSE06": 1.46, "DD-r²SCAN": 2.26, "HISS": 1.85, "r²SCAN": 0.77}, "doubts_on_the_cross_section": "The coupling along the line is very weak, as it is where symmetry forbids it, so other vibrations, or a band just past the edge, may carry the capture. The coupling was taken at a minimum beyond the stretch over which the curves follow one orbital, so it may be another orbital's. The coupling is that of one of several orbitals of nearly the same energy, so the carrier's own may differ. A point charge overstates the repulsion of so heavy or weakly screened a carrier.", "direct_multiphonon_cross_section_at_300_K_cm²": {"HSE06": "under 1e-24", "DD-r²SCAN": "under 1e-24", "HISS": "under 1e-24", "r²SCAN": "under 1e-24"}, "in_HSE06": {"coupling_eV_per_u½Å": 0.0005, "coupling_taken_at": "Re_Mg(+4)", "Sommerfeld_factor_at_300_K": 4.9e-08}}, "agreement_between_methods": {"the_level_lies": {"in the gap's lower half": "HSE06, DD-r²SCAN and HISS", "outside the gap": "r²SCAN"}, "the_lower_barrier_on_the_curves_is": {"the hole's": "HSE06, DD-r²SCAN, HISS and r²SCAN"}, "the_electron's_capture_is": {"inverted": "HSE06, DD-r²SCAN, HISS and r²SCAN"}, "the_hole's_capture_is": {"not inverted": "HSE06, DD-r²SCAN, HISS and r²SCAN"}, "range_of_λ_among_the_hybrids_as_percent_of_its_mean": 9}, "atoms_in_HSE06": {"orbital_that_takes_the_carrier": "By Löwdin's projections at x = 0.5 and one k-point, which can make like atoms differ, it has 59% on Re1 (mostly d), 9% on O1 (mostly p), 9% on O2 (mostly p), 7% on O3 (mostly p) and 7% on O4 (mostly p), and 0% on the half of the atoms that is furthest from the defect.", "bonds_and_near_distances_that_change_most_Å_from_+4_to_+3": ["Mg4–O1 2.478 → 2.353", "O2–Mg3 2.478 → 2.353", "O3–Mg2 2.376 → 2.261", "Mg1–O4 2.376 → 2.261", "O1–Re1 1.862 → 1.946", "O2–Re1 1.862 → 1.946"], "columns": "atom | place at x = 0, in Å from the defect's middle | move to x = 1, in Å | moments at x = 0 and 1, in μB | Bader charges likewise", "nearest_atoms": ["Re1 | 0.00 0.00 0.00 | 0.00 0.00 0.00 | 0.70 1.44 | 2.91 2.58", "O1 | 0.00 1.86 0.00 | 0.00 0.09 0.00 | -0.01 0.06 | -1.36 -1.47", "O2 | 0.00 -1.86 0.00 | 0.00 -0.08 0.00 | -0.01 0.06 | -1.36 -1.47", "O3 | 0.00 0.00 -1.94 | 0.00 0.00 -0.08 | 0.07 0.10 | -1.43 -1.52", "O4 | 0.00 0.00 1.94 | 0.00 0.00 0.08 | 0.07 0.10 | -1.43 -1.52", "O5 | -1.94 0.00 0.00 | -0.01 0.00 0.00 | 0.07 0.06 | -1.43 -1.47", "O6 | 1.94 0.00 0.00 | 0.01 0.00 0.00 | 0.07 0.06 | -1.43 -1.47", "Mg1 | 0.00 0.00 4.32 | 0.00 0.00 -0.04 | 0.00 0.00 | 1.74 1.74", "Mg2 | 0.00 0.00 -4.32 | 0.00 0.00 0.04 | 0.00 0.00 | 1.74 1.74", "Mg3 | 0.00 -4.34 0.00 | 0.00 0.04 0.00 | 0.00 0.00 | 1.74 1.74", "Mg4 | 0.00 4.34 0.00 | 0.00 -0.04 0.00 | 0.00 0.00 | 1.74 1.74"]}, "curves_in_HSE06": {"columns": "x | Q in u½Å | the cell's energy in eV above its own minimum, of Re_Mg(+4) | of Re_Mg(+3). Brackets mark a point that the curve leaves out, as one charge's electrons are changing their state there or before it, and a dash one that wasn't obtained.", "points": ["-1.75 | -1.82 | 2.619 | –", "-1.31 | -1.36 | 1.416 | –", "-0.88 | -0.91 | 0.614 | –", "-0.44 | -0.46 | 0.149 | (1.447)", "0.00 | 0.00 | 0.000 | (0.718)", "0.25 | 0.26 | 0.045 | 0.401", "0.50 | 0.52 | 0.177 | 0.176", "0.75 | 0.78 | 0.391 | 0.043", "1.00 | 1.04 | (0.671) | 0.000", "1.45 | 1.50 | (1.263) | 0.135", "1.95 | 2.02 | – | 0.593", "2.46 | 2.56 | – | 1.394", "3.01 | 3.13 | – | 2.593"]}, "host_crystal": {"primitive_cell_Å": ["2.1019 -2.1019 0.0000", "-2.1019 0.0000 -2.1019", "2.1019 2.1019 0.0000"], "supercell_matrix": [[1, 4, 5], [-1, -2, 3], [3, -2, -1]], "nearest_image_Å": 12.6, "means_over_directions_in_r²SCAN": {"optical_permittivity": 3.01, "static_permittivity": 9.8, "mean_longitudinal_optical_phonon_meV": 89}, "masses_of_one_band_and_valley_in_HSE06": {"electron": {"density_of_states": 0.36, "harmonic_mean": 0.36}, "hole": {"density_of_states": 2.3, "harmonic_mean": 0.86}}}, "notes_on_the_results": {"notes_with_values_in_HSE06_unless_they_name_another_method": ["In HSE06, DD-r²SCAN, HISS and r²SCAN the charge correction of Re_Mg(+4) is large or fits poorly, so the level is less sure.", "In HSE06, DD-r²SCAN and r²SCAN the carrier changes its orbital on the defect between the minima. The curves keep to one orbital, so barriers beyond that change are less sure.", "In r²SCAN the level lies outside the gap, so one of the two charges would give up its carrier to a band."]}, "run_times": ["HSE06 relaxation and search for lower electronic states in our DFT code, 3 runs (160 atoms): 31 to 48 s each on one H100.", "HSE06 in our DFT code: both charges' relaxations, the points of both curves, and the searches for lower electronic states (160 atoms): 258 s on one H100.", "HSE06 relaxation of the perfect supercell, and band edges in the primitive cell, in our DFT code (160 atoms): 14 s on one H200.", "HSE06 electron–phonon couplings with the band edges in our DFT code (160 atoms): 176 s on one H100.", "DD-r²SCAN in our DFT code: both charges' relaxations, the points of both curves, and the searches for lower electronic states (160 atoms): 388 s on one H100.", "DD-r²SCAN relaxation of the perfect supercell, and band edges in the primitive cell, in our DFT code (160 atoms): 20 s on one H200.", "HISS in our DFT code: both charges' relaxations, the points of both curves, and the searches for lower electronic states (160 atoms): 329 s on one H100.", "HISS relaxation of the perfect supercell, and band edges in the primitive cell, in our DFT code (160 atoms): 35 s on one H200.", "r²SCAN in our DFT code: both charges' relaxations, the points of both curves, and the searches for lower electronic states (160 atoms): 1,286 s on 32 vCPUs (Intel Xeon 6975P-C).", "r²SCAN relaxation of the perfect supercell, and band edges in the primitive cell, in our DFT code (160 atoms): 13 s on 32 vCPUs (AMD EPYC)."]}